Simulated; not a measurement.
{"formula": "Ti2Pt8Ge", "space_group": "Immm", "property": "Bader charges", "method": {"name": "r²SCAN, with Bader's analysis of the density", "program": "our DFT code", "known_error": "In our tests on over 100 crystals, our DFT code's and VASP's mean charges of an element differed by 0.01 e in the median, and by about 0.3 e at most, in perchlorates, where our DFT code's match a calculation with all the electrons."}, "notes": ["Sites are numbered by element in the order of the structure's list, and are given only where an element's atoms differ by 0.05 e or more.", "A Bader charge is not an oxidation state: in a salt it's usually smaller, and in an alloy it also counts how the atoms share the space.", "Our own script averages the atoms' charges, and gives any maximum of the density on a bond between two like atoms of a non-metal or metalloid to those atoms.", "Electrons between the atoms, as in an electride, count as an atom's unless the density has a maximum there.", "The values leave out spin–orbit coupling."], "structure": {"cell": {"a": 4.456, "b": 5.679, "c": 13.506}, "sites": [["Ti", "4i", 0, 0, 0.1885], ["Pt", "4g", 0, 0.2409, 0], ["Pt", "4j", 0.5, 0, 0.3145], ["Pt", "8l", 0, 0.262, 0.3617], ["Ge", "2c", 0.5, 0.5, 0]], "relaxed_in": "r²SCAN", "starting_structure": "a calculated one from the Alexandria database"}, "values": {"mean_charges_e": {"Ti": 1.69, "Pt": -0.53, "Ge": 0.86}, "charges_of_unlike_sites_e": {"Pt1": -0.44, "Pt2": -0.5, "Pt3": -0.59}, "mean_basin_volumes_Å3": {"Ti": 8.9, "Pt": 17.9, "Ge": 10.3}}, "ground_state": {"method": "r²SCAN", "program": "our DFT code", "energy_above_hull_meV_per_atom": 85, "magnetic_order": "none"}, "run_times": {"this_property": ["Our DFT code, r²SCAN single point with Bader charges (11 atoms, 540 k-points): 78 s on 4 vCPUs (Intel Xeon)."]}}